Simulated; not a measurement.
{"material": "amorphous Ti₈₉Ta₁₁ oxide", "family": "optical oxide films and glasses", "design": {"base": "Ti", "second": "Ta", "second_percent": 11, "third": null, "third_percent": 0, "fourth": null, "fourth_percent": 0}, "nominal_atomic_percent": {"O": 67.27, "Ta": 3.6, "Ti": 29.13}, "method": "One cell of this glass, which learned potentials quenched from the melt and DFT then relaxed. One cell's values scatter about the glass's. Springs kept the hot anions from pairing. So fast a quench leaves more disorder than a real glass has, and the composition may really crystallise or unmix. VASP then calculated the cells in r²SCAN+rVV10 at one k-point, without spin. A cell counts as relaxed if no force is over 0.15 eV/Å. A learned potential proposes how the ions follow a strain or a field, and directions in which it slides are pinned. That can leave one cell's modulus a fifth too high. The moduli are Voigt's averages, an upper bound. Neighbours are counted within 1.32 times the cation's usual distance to its three nearest anions, and their means are over the cations. The mean bond length averages each kind of bond's median. The formation energy is from the elements' crystals and molecules, whose runs had their own cutoff and k-meshes, with no correction. The electrons' responses are plain r²SCAN's. The spectrum is of independent electrons on a finer mesh, with the empty bands raised by HSE06's shift. Tauc's line is fitted where α is 30,000 to 200,000 per cm, and no gap is given where it ends well below the cells' lowest transitions. The index is at 633 nm, from ε∞ in a finite field, with that spectrum's dispersion.", "check_against_measurements": {"summary": "Against measurements on dense films and bulk glasses of oxides and oxynitrides, this method's mean error, and its root-mean-square error in a change, were: density 1% low and 5% (45 cases); Young's modulus 18% low and 21% (29 cases); index 1% high and 3% (34 cases); dielectric constant κ 3% low and 37% (76 cases); Tauc gap 13% low and 23% (31 cases, and 1 with no value). Over amorphous materials of all sorts, they were 1% high and 2% for 50 bond lengths, and 1% high and 13% for 53 coordination numbers. No formation energy or thermal conductivity was compared.", "properties": {"density": {"bar": "met", "least_change_taken_as_resolved": "12%"}, "Young's modulus": {"bar": "missed, with an error in a change of 21% (23% among films), against a bar of 11% and 64% for predicting no change", "least_change_taken_as_resolved": "26%"}, "refractive index": {"bar": "missed, with an error in a change of 4.1% among films, against a bar of 3.5% and 19% for predicting no change", "least_change_taken_as_resolved": "7%"}, "dielectric constant κ": {"bar": "missed, with an error in a change of 37% (45% among films), against a bar of 15% and 90% for predicting no change", "least_change_taken_as_resolved": "57%"}, "Tauc gap": {"bar": "missed, with an error in a change of 23%, against a bar of 9% and 39% for predicting no change", "least_change_taken_as_resolved": "26%"}, "mean bond length": {"bar": "missed, with an error in a change of 2.7% among films, against a bar of 2% and 22% for predicting no change", "least_change_taken_as_resolved": "4%"}, "mean coordination number": {"bar": "missed, with an error in a change of 13% (15% among films), against a bar of 10% and 69% for predicting no change", "least_change_taken_as_resolved": "17%"}}}, "atoms_in_the_cell": {"O": 68, "Ta": 4, "Ti": 29}, "density_g_per_cm3": 4.691, "youngs_modulus_gpa": 133.85, "mean_coordination": 5.879, "mean_bond_length_angstrom": 1.956, "formation_energy_ev_per_atom": -3.255, "bulk_modulus_gpa": 113.775, "shear_modulus_gpa": 51.326, "failures": [], "structure_from_the_learned_potential": {"cubic_cell_side_angstrom": 10.468, "positions_angstrom": {"O": [[6.56, 0.38, 2.219], [9.312, 2.998, 1.041], [3.345, 6.343, 7.588], [4.988, 6.878, 10.126], [2.921, 8.83, 8.344], [4.952, 4.435, 9.082], [5.519, 8.028, 7.034], [5.734, 5.006, 3.543], [8.623, 3.769, 5.289], [6.444, 8.284, 4.191], [9.517, 3.416, 7.797], [9.345, 9.133, 8.146], [9.893, 1.457, 9.27], [3.357, 3.491, 0.824], [10.008, 1.605, 3.378], [1.325, 10.367, 4.539], [1.044, 4.891, 1.414], [2.922, 8.762, 5.37], [7.384, 4.124, 9.255], [1.466, 2.102, 1.726], [4.693, 2.404, 2.631], [0.174, 6.909, 8.624], [7.972, 7.835, 6.207], [9.34, 4.834, 2.888], [3.382, 4.549, 3.948], [6.96, 0.038, 7.387], [9.927, 7.193, 0.757], [5.144, 0.221, 4.355], [9.481, 9.607, 4.752], [1.631, 3.312, 7.689], [7.465, 6.246, 1.141], [8.362, 8.648, 2.419], [9.134, 5.683, 6.866], [3.817, 6.034, 1.899], [4.469, 6.581, 5.257], [3.575, 4.056, 6.438], [3.015, 0.385, 2.719], [7.831, 6.168, 4.199], [7.426, 1.6, 9.608], [1.491, 0.32, 7.844], [8.026, 9.748, 10.339], [0.323, 9.62, 2.063], [0.455, 2.163, 5.77], [5.553, 2.723, 5.1], [9.945, 4.756, 9.74], [0.703, 8.237, 6.598], [0.873, 5.103, 6.102], [9.995, 7.157, 4.448], [5.255, 1.699, 0.227], [0.427, 9.367, 10.036], [2.938, 0.754, 10.183], [7.391, 3.077, 2.83], [7.568, 6.819, 8.903], [1.769, 7.019, 3.927], [4.197, 0.052, 6.598], [5.965, 4.41, 1.091], [6.376, 5.217, 6.349], [4.717, 1.824, 8.052], [2.239, 7.454, 0.372], [1.872, 5.151, 9.244], [9.307, 0.909, 6.93], [2.899, 1.922, 5.08], [7.476, 1.108, 4.932], [5.206, 9.981, 9.298], [5.34, 9.075, 1.119], [6.824, 2.638, 7.293], [4.025, 8.24, 2.912], [0.754, 3.982, 4.024]], "Ta": [[6.467, 5.749, 10.058], [9.844, 5.234, 4.805], [5.842, 1.11, 6.38], [7.411, 5.001, 2.621]], "Ti": [[8.985, 3.082, 9.781], [4.37, 4.197, 2.11], [5.871, 2.692, 9.244], [8.899, 7.371, 7.797], [0.437, 1.793, 7.64], [0.963, 9.003, 8.431], [3.213, 0.199, 4.779], [6.32, 1.809, 3.411], [3.397, 6.554, 3.717], [4.899, 4.447, 5.219], [0.227, 3.487, 2.19], [3.742, 7.949, 6.856], [3.683, 0.154, 8.622], [6.363, 7.052, 5.771], [9.338, 0.973, 5.007], [8.476, 0.265, 8.512], [3.316, 4.694, 8.209], [5.534, 9.347, 3.02], [6.311, 0.013, 0.247], [9.538, 8.909, 0.895], [3.904, 7.626, 0.955], [1.033, 0.57, 2.784], [3.371, 1.69, 1.231], [8.429, 8.174, 4.104], [0.833, 6.158, 0.128], [7.9, 4.054, 6.904], [0.298, 4.934, 8.043], [1.848, 3.397, 5.526], [0.934, 8.493, 4.923]]}}, "structure_relaxed_by_dft": {"cubic_cell_side_angstrom": 10.424, "positions_angstrom": {"O": [[6.612, 0.486, 2.078], [9.261, 2.961, 1.027], [3.196, 6.236, 7.538], [4.882, 6.804, 10.054], [2.909, 8.79, 8.417], [4.891, 4.363, 9.04], [5.24, 8.005, 7.18], [5.705, 5.026, 3.562], [8.612, 3.738, 5.31], [6.369, 8.265, 4.478], [9.496, 3.384, 7.782], [9.427, 9.09, 7.943], [9.847, 1.414, 9.241], [3.299, 3.54, 0.831], [10.029, 1.617, 3.375], [1.408, 10.249, 4.457], [1.049, 4.88, 1.408], [3.101, 8.55, 5.035], [7.33, 4.097, 9.176], [1.436, 2.071, 1.665], [4.655, 2.418, 2.584], [0.178, 6.933, 8.647], [7.891, 7.792, 6.308], [9.318, 4.82, 2.872], [3.356, 4.54, 3.974], [6.932, 0.001, 7.302], [9.821, 7.165, 0.877], [5.256, 0.2, 4.229], [9.489, 9.544, 4.823], [1.637, 3.278, 7.86], [7.391, 6.272, 1.137], [7.902, 8.686, 2.61], [9.099, 5.66, 6.932], [3.784, 6.085, 1.954], [4.425, 6.465, 5.32], [3.535, 3.958, 6.434], [2.994, 0.341, 2.549], [7.863, 6.139, 4.206], [7.393, 1.559, 9.511], [1.458, 0.279, 7.819], [8.001, 9.652, 10.189], [0.101, 9.56, 2.174], [0.543, 2.151, 5.753], [5.533, 2.707, 5.053], [9.857, 4.756, 9.716], [1.233, 8.118, 6.594], [0.867, 4.982, 6.108], [9.967, 7.136, 4.666], [5.216, 1.745, 0.148], [0.312, 9.317, 10.068], [2.893, 0.841, 10.032], [7.372, 3.115, 2.813], [7.475, 6.813, 8.916], [1.704, 7.056, 3.682], [4.106, 0.047, 6.427], [5.896, 4.428, 1.117], [6.337, 5.197, 6.406], [4.671, 1.801, 7.888], [2.212, 7.496, 0.453], [1.847, 5.18, 9.292], [9.267, 0.959, 6.888], [2.903, 1.887, 4.817], [7.493, 1.108, 4.857], [5.151, 9.979, 9.211], [5.529, 8.987, 1.03], [6.809, 2.587, 7.219], [4.281, 8.244, 2.825], [0.795, 3.993, 3.957]], "Ta": [[6.37, 5.681, 10.042], [9.813, 5.177, 4.793], [5.816, 1.058, 6.249], [7.373, 5.029, 2.621]], "Ti": [[8.935, 3.033, 9.724], [4.279, 4.242, 2.152], [5.836, 2.659, 9.078], [8.833, 7.306, 7.862], [0.472, 1.809, 7.618], [0.942, 8.93, 8.469], [3.32, 0.145, 4.567], [6.277, 1.838, 3.346], [3.437, 6.802, 3.737], [4.858, 4.453, 5.213], [0.222, 3.467, 2.161], [3.427, 7.854, 6.832], [3.614, 0.171, 8.507], [6.167, 7.103, 5.994], [9.332, 0.982, 5.001], [8.464, 0.229, 8.427], [3.223, 4.586, 8.221], [6.011, 9.234, 2.859], [6.283, 0.061, 0.143], [9.398, 8.865, 0.911], [3.933, 7.651, 0.952], [1.018, 0.541, 2.731], [3.351, 1.721, 1.157], [8.329, 8.109, 4.354], [0.845, 6.196, 0.195], [7.838, 4.053, 6.913], [0.293, 4.905, 8.068], [1.935, 3.376, 5.366], [1.02, 8.408, 4.866]]}}, "run_times": ["melt and quench on the learned potential PET-MAD-S 1.6, 5 runs (101 atoms): 3,330 to 7,803 s each on 4 vCPUs (AMD EPYC, Intel Xeon).", "r²SCAN+rVV10 relaxation in VASP, 6 runs (97 to 101 atoms): 778 to 4,799 s each on 16 vCPUs (AMD EPYC, Intel Xeon).", "r²SCAN response to a field in VASP, 4 runs (97 to 101 atoms): 1,308 to 1,742 s each on 16 vCPUs (AMD EPYC, Intel Xeon).", "r²SCAN+rVV10 force constants in VASP, 4 runs (97 to 101 atoms): 912 to 1,273 s each on 16 vCPUs (AMD EPYC, Intel Xeon).", "r²SCAN+rVV10 elastic constants in VASP, 6 runs (97 to 101 atoms): 1,169 to 4,273 s each on 16 vCPUs (AMD EPYC, Intel Xeon).", "HSE06 levels in VASP, 4 runs (97 to 101 atoms): 273 to 363 s each on 16 vCPUs (AMD EPYC).", "r²SCAN optical spectrum in VASP, 4 runs (97 to 101 atoms): 526 to 764 s each on 16 vCPUs (AMD EPYC, Intel Xeon).", "melt and quench on the learned potential PET-MAD-S 1.6 (with VASP's single points, to correct its pressure) (97 atoms): 4,240 s on 4 vCPUs (Intel Xeon)."]}